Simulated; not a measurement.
{"material": "amorphous Zn₆₆Ga₃₄ oxide", "family": "amorphous oxide semiconductors", "design": {"base": "Zn", "second": "Ga", "second_percent": 34, "third": null, "third_percent": 0, "fourth": null, "fourth_percent": 0}, "nominal_atomic_percent": {"Ga": 15.67, "O": 53.92, "Zn": 30.41}, "method": "One cell of this glass, which learned potentials quenched from the melt and DFT then relaxed. One cell's values scatter about the glass's. Springs kept the hot anions from pairing. So fast a quench leaves more disorder than a real glass has, and the composition may really crystallise or unmix. VASP then calculated the cells in r²SCAN+rVV10 at one k-point, without spin. A cell counts as relaxed if no force is over 0.15 eV/Å. A learned potential proposes how the ions follow a strain or a field, and directions in which it slides are pinned. That can leave one cell's modulus a fifth too high. The moduli are Voigt's averages, an upper bound. Neighbours are counted within 1.32 times the cation's usual distance to its three nearest anions, and their means are over the cations. The mean bond length averages each kind of bond's median. The formation energy is from the elements' crystals and molecules, whose runs had their own cutoff and k-meshes, with no correction. The electrons' responses are plain r²SCAN's. ε∞ is from our DFT code, by perturbation theory on a 3×3×3 mesh, with the cells as VASP had relaxed them. The ions' part of κ is VASP's, with Born charges from a finite field at one k-point. The spectrum is VASP's, of independent electrons on a 3×3×3 mesh, with the empty bands raised by HSE06's shift. Tauc's line is fitted where α is 30,000 to 200,000 per cm, and no gap is given where it ends well below the cells' lowest transitions. The index is at 633 nm, from our DFT code's ε∞, with that spectrum's dispersion.", "check_against_measurements": {"summary": "Against measurements on dense films and bulk glasses of oxides and oxynitrides, this method's mean error, and its root-mean-square error in a change, were: density 1% low and 5% (45 cases); Young's modulus 18% low and 21% (29 cases); index 1% high and 3% (34 cases); dielectric constant κ 3% low and 37% (76 cases); Tauc gap 13% low and 23% (31 cases, and 1 with no value). Over amorphous materials of all sorts, they were 1% high and 2% for 50 bond lengths, and 1% high and 13% for 53 coordination numbers. No formation energy or thermal conductivity was compared. Those cases had ε∞ from VASP's finite field at one k-point, so the index and κ with our DFT code's ε∞ haven't been compared with measurements.", "properties": {"density": {"bar": "met", "least_change_taken_as_resolved": "12%"}, "Young's modulus": {"bar": "missed, with an error in a change of 21% (23% among films), against a bar of 11% and 64% for predicting no change", "least_change_taken_as_resolved": "26%"}, "refractive index": {"bar": "missed, with an error in a change of 4.1% among films, against a bar of 3.5% and 19% for predicting no change", "least_change_taken_as_resolved": "7%"}, "dielectric constant κ": {"bar": "missed, with an error in a change of 37% (45% among films), against a bar of 15% and 90% for predicting no change", "least_change_taken_as_resolved": "57%"}, "mean bond length": {"bar": "missed, with an error in a change of 2.7% among films, against a bar of 2% and 22% for predicting no change", "least_change_taken_as_resolved": "4%"}, "mean coordination number": {"bar": "missed, with an error in a change of 13% (15% among films), against a bar of 10% and 69% for predicting no change", "least_change_taken_as_resolved": "17%"}}}, "atoms_in_the_cell": {"Ga": 16, "O": 55, "Zn": 31}, "density_g_per_cm3": 5.335, "youngs_modulus_gpa": 93.853, "mean_coordination": 4.191, "mean_bond_length_angstrom": 1.945, "formation_energy_ev_per_atom": -1.723, "static_dielectric_constant": 11.888, "refractive_index": 2.02, "bulk_modulus_gpa": 86.174, "shear_modulus_gpa": 35.591, "electronic_dielectric_constant": 3.893, "hse06_gap_between_levels_at_gamma_ev": 2.68, "failures": [], "structure_from_the_learned_potential": {"cubic_cell_side_angstrom": 10.813, "positions_angstrom": {"Ga": [[2.609, 4.409, 5.324], [4.87, 6.906, 4.837], [4.475, 9.083, 9.829], [0.597, 2.879, 3.299], [10.15, 8.295, 8.17], [6.33, 1.337, 5.171], [9.812, 7.898, 3.63], [5.88, 6.063, 9.0], [7.166, 9.572, 0.91], [3.293, 7.185, 7.492], [0.761, 5.251, 8.044], [0.082, 1.442, 0.988], [9.083, 4.6, 2.253], [6.287, 3.881, 2.938], [1.124, 9.986, 3.073], [5.611, 4.21, 6.164]], "O": [[7.505, 5.483, 2.715], [4.974, 3.881, 1.68], [4.468, 7.385, 8.999], [2.193, 8.526, 2.659], [3.831, 0.186, 2.493], [2.417, 5.206, 3.67], [9.319, 2.049, 0.121], [10.007, 1.613, 5.957], [2.166, 1.285, 7.527], [9.67, 5.03, 0.526], [6.312, 5.38, 7.344], [0.662, 3.93, 9.358], [4.865, 4.91, 9.928], [8.085, 7.693, 4.256], [7.95, 3.097, 2.507], [5.776, 5.166, 4.566], [5.677, 8.187, 5.913], [4.689, 0.637, 5.799], [8.678, 3.881, 8.247], [7.658, 0.04, 5.13], [7.47, 6.936, 9.168], [10.413, 6.853, 2.262], [0.377, 0.666, 9.9], [10.315, 1.442, 2.837], [6.017, 1.553, 0.3], [2.278, 5.766, 0.966], [5.397, 2.263, 8.562], [8.031, 1.034, 8.17], [7.812, 10.147, 10.126], [10.205, 6.484, 7.879], [1.127, 2.948, 1.486], [2.948, 8.909, 6.958], [3.553, 6.239, 5.942], [2.789, 9.795, 9.973], [0.362, 9.595, 7.372], [1.757, 10.59, 4.728], [0.331, 7.441, 4.898], [1.061, 4.577, 6.353], [8.913, 5.096, 5.861], [5.013, 7.53, 3.129], [6.937, 2.861, 6.048], [10.369, 4.362, 3.578], [5.531, 9.857, 8.509], [5.28, 9.168, 0.677], [8.584, 9.014, 7.284], [7.372, 0.073, 2.199], [2.156, 6.286, 8.598], [1.216, 10.761, 1.384], [3.114, 2.111, 10.396], [10.394, 8.368, 10.026], [1.989, 2.56, 4.504], [7.971, 8.01, 1.292], [5.622, 2.193, 3.702], [3.95, 3.505, 6.209], [10.15, 9.657, 3.405]], "Zn": [[5.529, 1.02, 2.128], [3.989, 1.893, 7.348], [1.521, 6.721, 2.715], [9.104, 3.227, 6.26], [4.024, 8.981, 2.286], [1.062, 1.344, 5.892], [7.301, 8.815, 8.757], [9.533, 7.153, 0.499], [2.996, 0.699, 0.769], [7.144, 2.799, 8.09], [7.744, 1.8, 1.141], [7.448, 8.891, 5.612], [8.359, 5.762, 7.724], [4.738, 9.703, 6.656], [3.251, 5.874, 10.163], [10.68, 5.585, 5.161], [3.41, 4.657, 2.168], [0.889, 9.59, 10.631], [7.695, 5.813, 4.672], [4.825, 3.041, 10.484], [9.494, 3.699, 9.908], [0.843, 4.593, 0.482], [6.787, 7.272, 2.52], [6.339, 0.661, 9.352], [1.287, 8.901, 5.744], [8.878, 0.327, 3.537], [1.597, 2.167, 9.231], [3.374, 1.009, 4.265], [9.289, 0.574, 9.531], [1.993, 10.268, 8.209], [9.024, 0.149, 6.745]]}}, "structure_relaxed_by_dft": {"cubic_cell_side_angstrom": 10.778, "positions_angstrom": {"Ga": [[2.603, 4.391, 5.326], [4.798, 6.865, 4.794], [4.462, 9.056, 9.806], [0.636, 2.887, 3.288], [10.094, 8.271, 8.127], [6.314, 1.327, 5.166], [9.736, 7.881, 3.588], [5.89, 6.042, 9.0], [7.158, 9.565, 0.934], [3.275, 7.169, 7.481], [0.752, 5.221, 8.019], [0.125, 1.447, 0.976], [9.063, 4.61, 2.266], [6.255, 3.863, 2.938], [1.11, 9.976, 3.076], [5.604, 4.2, 6.17]], "O": [[7.448, 5.463, 2.679], [4.95, 3.839, 1.662], [4.462, 7.353, 8.987], [2.154, 8.492, 2.664], [3.819, 0.175, 2.482], [2.418, 5.19, 3.662], [9.315, 2.022, 0.117], [9.978, 1.595, 5.863], [2.162, 1.301, 7.504], [9.615, 4.994, 0.504], [6.301, 5.431, 7.304], [0.666, 3.913, 9.344], [4.854, 4.885, 9.901], [8.013, 7.668, 4.234], [7.946, 3.074, 2.56], [5.722, 5.137, 4.545], [5.598, 8.158, 5.868], [4.674, 0.635, 5.797], [8.685, 3.879, 8.183], [7.64, 0.032, 5.128], [7.493, 6.904, 9.203], [10.332, 6.779, 2.252], [0.416, 0.641, 9.837], [10.331, 1.438, 2.825], [6.037, 1.542, 0.304], [2.264, 5.773, 0.973], [5.432, 2.261, 8.528], [8.057, 1.005, 8.125], [7.811, 10.107, 10.099], [10.174, 6.463, 7.821], [1.169, 2.962, 1.468], [2.883, 8.898, 6.979], [3.484, 6.219, 5.924], [2.772, 9.754, 9.966], [0.284, 9.633, 7.328], [1.768, 10.574, 4.721], [0.311, 7.443, 4.869], [1.03, 4.521, 6.333], [8.87, 5.087, 5.808], [4.944, 7.468, 3.078], [6.941, 2.869, 6.01], [10.355, 4.352, 3.587], [5.515, 9.827, 8.477], [5.279, 9.141, 0.684], [8.514, 8.934, 7.247], [7.353, 0.093, 2.23], [2.132, 6.272, 8.589], [1.223, 10.717, 1.373], [3.155, 2.056, 10.324], [10.357, 8.319, 9.987], [2.032, 2.564, 4.491], [7.971, 8.003, 1.324], [5.562, 2.182, 3.707], [3.936, 3.508, 6.256], [10.092, 9.642, 3.383]], "Zn": [[5.508, 1.023, 2.119], [3.991, 1.876, 7.361], [1.487, 6.69, 2.734], [9.103, 3.218, 6.176], [3.984, 8.949, 2.278], [1.075, 1.363, 5.871], [7.264, 8.778, 8.739], [9.449, 7.09, 0.453], [3.011, 0.634, 0.724], [7.18, 2.762, 8.039], [7.756, 1.807, 1.163], [7.371, 8.868, 5.581], [8.328, 5.763, 7.66], [4.674, 9.673, 6.633], [3.245, 5.872, 10.143], [10.645, 5.596, 5.154], [3.381, 4.62, 2.146], [0.884, 9.512, 10.632], [7.629, 5.802, 4.648], [4.847, 3.026, 10.452], [9.455, 3.663, 9.857], [0.829, 4.612, 0.478], [6.724, 7.245, 2.482], [6.356, 0.653, 9.319], [1.263, 8.901, 5.726], [8.87, 0.391, 3.57], [1.619, 2.19, 9.202], [3.393, 1.029, 4.248], [9.298, 0.54, 9.494], [1.925, 10.274, 8.22], [9.059, 0.102, 6.711]]}}, "run_times": ["r²SCAN response to a field in our DFT code, 4 runs (102 atoms): 26 to 28 s each on one H100."]}